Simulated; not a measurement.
{"formula": "CeSi", "space_group": "Pnma", "property": "relaxed structure and ground state", "method": {"name": "PBE", "program": "VASP 6.6.1", "in_general": "The crystal is relaxed with density functional theory in VASP, a plane-wave PAW code, using PBE, a GGA functional, with spin. DFT starts from a learned potential's guess (PET-MAD or PET-OMat) where that lies near the starting structure, and from the starting structure too where the guess goes far. A few collinear magnetic orders are tried wherever a moment survives, and the relaxation keeps the starting symmetry unless such an order lowers it. All this is at 0 K, for perfectly ordered crystals, without zero-point energy, spin–orbit coupling, a Hubbard U or long-range dispersion forces. VASP gives the energies, forces and stresses, and our own optimiser moves the atoms and the cell, with the stress corrected for the finite cutoff."}, "notes": ["Ce's 4f electrons are in the valence. Functionals often place such levels poorly, and we haven't tested PBE on them."], "caution": "Some of these results are doubtful; see the notes after them.", "values": {"volume_Å3_per_atom": 23.36, "density_g_per_cm3": 5.98, "formation_energy_eV_per_atom": -0.653, "band_gap_eV": 0.0, "magnetic_order": "ferromagnetic", "net_spin_moment_μB_per_formula_unit": 0.83, "largest_atomic_spin_moment_μB": 0.65}, "structure": {"cell": {"a": 8.189, "b": 3.894, "c": 5.861}, "sites": [["Ce", "4c", 0.1806, 0.25, 0.1151], ["Si", "4c", 0.0344, 0.25, 0.6215]], "relaxed_in": "PBE", "starting_structure": "a measured one from the Crystallography Open Database", "before_relaxation": {"space_group": "Pnma", "cell": {"a": 8.3, "b": 3.955, "c": 5.952}, "sites": [["Ce", "4c", 0.1794, 0.25, 0.113], ["Si", "4c", 0.0336, 0.25, 0.6205]]}}, "measured": ["Measured at an unlisted temperature: a = 8.300 Å, b = 3.955 Å and c = 5.952 Å (Schobinger-Papamantellos and Buschow, Journal of Magnetism and Magnetic Materials 130, 242, 1994; COD 1528027). The relaxed volume is 4.3% smaller. In the measured cell, the relaxed fractional coordinates put every atom within 0.02 Å of its measured place."], "notes_on_the_results": {"notes": ["Relaxed CeSi: space group Pnma, 8 atoms in the primitive cell, 23.36 Å³ per atom, 5.98 g/cm³", "Neighbours: Ce has 7 Si at 3.04 to 3.21 Å and 8 Ce (4 at 3.70, 2 at 3.79 and 2 at 3.89 Å). Si has 2 Si at 2.48 Å (104° apart) and 7 Ce at 3.04 to 3.21 Å.", "Formation energy: −0.653 eV per atom, from fcc Ce (space group Fm-3m) and Si (space group Fd-3m).", "Magnetism: undecided, since the lowest states are too close to rank with confidence. One has opposed spins and no net moment, and the results here are for another, which is ferromagnetic, with a net moment of 0.83 μB per formula unit (μ₀M = 0.207 T). The moments within atomic spheres, whose radii are about 0.4 of each atom's shortest bond and so grow with it, are Ce 0.65 μB.", "This is the lowest state found from 14 collinear starts. On the structure relaxed from parallel spins, rougher runs with fewer k-points give the states these energies in meV per Ce, by the share of Ce–Ce pairs that are opposed: parallel, 0; half at 3.70 Å, none at 3.79 Å and none at 3.89 Å, +4.1; half at 3.70 Å, half at 3.79 Å and none at 3.89 Å, +7.8; all at 3.70 Å, none at 3.79 Å and none at 3.89 Å (0.5 μB on Ce), +9.4. With each relaxed and with the full k-points, the best other state lies 4.0 meV per Ce higher. The list leaves out further states, from +9.6 up.", "Band gap (PBE): none, so it is a metal. The density of states at the Fermi level, averaged over about 0.1 eV, is 2.92 per eV per atom. Its spin polarisation is 58%, in favour of the majority spin."]}, "run_times": {"this_calculation": ["VASP, PBE single point, 12 runs (8 atoms): from 35 s (120 k-points, light settings) to 5.1 min (120 k-points, spin-polarised, light settings) on 16 vCPUs, summing to 21 min.", "VASP, PBE single point, 9 runs (16 atoms, spin-polarised): from 1.8 min (60 k-points, light settings) to 8.5 min (128 k-points) on 32 vCPUs, summing to 31 min.", "The learned potential PET-OMat, finite-difference Hessian to precondition DFT's relaxation, 2 runs: 7 s (8 atoms) and 9 s (16 atoms) on 4 vCPUs (Intel Xeon).", "VASP, PBE relaxation (8 atoms, 108 k-points, spin-polarised, 4 steps): 5.7 min on 16 vCPUs (AMD EPYC).", "VASP, PBE relaxation (16 atoms, 128 k-points, spin-polarised, 3 steps): 20 min on 32 vCPUs (AMD EPYC).", "VASP, PBE single point with band energies (8 atoms, 256 k-points, bands at 138 k-points, spin-polarised): 3.7 min on 16 vCPUs (Intel Xeon).", "Together these used 35 vCPU-hours."]}}